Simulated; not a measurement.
{"formula": "MgCd3Se4", "space_group": "P-43m", "property": "second-order optical susceptibility", "method": {"name": "r²SCAN perturbation theory to third order, for the electrons at low frequency with the ions held, on the structure from r²SCAN+rVV10", "program": "The DFT code, with our own scripts for the figures over directions", "known_error": "In our tests on 17 crystals with gaps over 1.5 eV in r²SCAN, a main entry was typically 15% from the one measured with infrared light and at worst 3 times it, in NaNO₂, and small entries were far rougher."}, "notes": ["The response has local fields but no excitons, and keeps r²SCAN's own gap, which is about 1.6 eV on its k-mesh, though a mesh can miss the band edges.", "d is half of χ⁽²⁾, in Voigt's notation with x, y and z along a, b and c. Symmetry, and Kleinman's at low frequency, gives the entries that aren't listed, and all change sign in the inverted crystal.", "A powder's d is Kurtz and Perry's root mean square over orientations, which ignores phase matching. The largest d is a size, without its sign.", "A direction in square brackets is a lattice vector's.", "The remaining notes are on the crystal's structure and ground state.", "The gap in r²SCAN+rVV10 is typically 20 to 30% too narrow, by our tests."], "structure": {"cell": {"a": 6.057}, "sites": [["Mg", "1a", 0, 0, 0], ["Cd", "3c", 0, 0.5, 0.5], ["Se", "4e", 0.2446, 0.2446, 0.2446]], "relaxed_in": "r²SCAN+rVV10", "starting_structure": "a calculated one from the Open Quantum Materials Database"}, "values": {"powder_d_pm_per_V": 16.5, "largest_d_with_pump_and_harmonic_polarised_alike_pm_per_V": 22.6, "light_polarised_for_that_d": "along [111]", "d_pm_per_V": {"d14": 19.6}, "refractive_index": 2.398, "miller_ratio_pm_per_V": 0.154}, "ground_state": {"method": "r²SCAN+rVV10", "program": "dft", "energy_above_hull_meV_per_atom": 8, "magnetic_order": "none"}, "notes_on_the_results": {"notes": ["Miller's ratio is the powder's d over the cube of the mean linear susceptibility. The run bounds its own numerical error at 0.06 pm/V in an entry of d."]}, "run_times": {"this_property": ["r²SCAN DFPT Raman tensors and χ⁽²⁾ with their ground state (8 atoms, 4×4×4 k-mesh, 7×7×7 k-mesh for the density and further k-points of its own for the field's response): 1.7 min on 16 vCPUs (AMD EPYC)."]}}